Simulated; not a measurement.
{"formula": "CuCl5", "space_group": "P2/m", "property": "relaxed structure and formation energy", "method": {"name": "r²SCAN+rVV10", "program": "dft", "known_error": "On layered crystals in our tests, it missed measured formation enthalpies by 0.08 eV per atom and volumes by 1.9% on average. Its competing phases and elements may have used any of our builds. Put on one zero, their energies agreed within 0.13 meV per atom in nine of ten, but about one magnetic run in fifty ended in another state."}, "notes": ["The hull is built from a list of measured and predicted phases of these elements, in the same method. Most of those were relaxed by a learned potential and then loosely by DFT, which in a few left the potential's cell as it was.", "In our tests the cohesive energies of 22 transition metals missed by 0.4 eV per atom on average, and a compound carries its elements' errors in proportion.", "The states at the Fermi level are averaged over about 0.1 eV.", "A label such as Cl1 counts that element's sites, in the structure's order.", "The formation energy is relative to fcc Cu and Cl₂ molecules.", "Our list of phases has no other structure of this formula, so none was compared.", "DFT overbinds the Cl₃⁻ ion. In our test of the free ion, Cl⁻ and Cl₂ bind by 1.07 eV in CCSD(T), but by 1.50 in r²SCAN and 1.29 in HSE06. So a crystal that holds it can seem more stable than it is, by about that difference for each ion. In our tests on three salts of Br₃⁻ and I₃⁻, which are measured from the solid halogens, r²SCAN and HSE06 differed by under 0.1 eV, against 0.6 to 0.7 for those of F₃⁻.", "Without a U, r²SCAN+rVV10 can turn an insulating oxide or halide with moments into a metal.", "r²SCAN+rVV10 can give a metal moments that are too large, or that the real one lacks, and can choose the wrong order."], "caution": "Some of these results are doubtful; see the notes after them.", "values": {"formation_energy_eV_per_atom": -0.402, "energy_above_hull_meV_per_atom": 104, "cohesive_energy_eV_per_atom": 2.18, "band_gap_eV": 0.0, "states_at_fermi_level_per_eV_per_atom": 0.56, "unenhanced_sommerfeld_coefficient_mJ_per_K2_per_mol_of_atoms": 1.31, "density_g_per_cm3": 2.85, "volume_Å3_per_atom": 23.35, "magnetic_order": "ferromagnetic", "kind_of_order_is_decided_in_this_method": false, "net_moment_μB_per_formula_unit": 0.88, "dimensions_of_bonding": 2, "is_polar": false, "nearest_neighbours_Å": {"Cl–Cl": 2.22, "Cu–Cl": 2.24}, "neighbours": {"Cu": "6 Cl (4 at 2.24 and 2 at 2.86 Å) [CuCl₆ octahedron, uneven bonds]", "Cl1": "2 Cl at 2.22 Å (180° apart)", "Cl2": "1 Cl at 2.22 Å and 1 Cu at 2.86 Å (Cl–Cl–Cu 98°)", "Cl3": "2 Cu at 2.24 Å (92° apart)"}, "shortest_distances_of_other_pairs_Å": {"Cu–Cu": 3.22}, "lowest_mixture_of_other_formulas": [{"formula": "Cl2", "space_group": "Cmce", "share_of_atoms": 0.5, "formation_energy_eV_per_atom": -0.207, "structure_is_from": "the Materials Project"}, {"formula": "CuCl2", "space_group": "C2/m", "share_of_atoms": 0.5, "formation_energy_eV_per_atom": -0.804, "structure_is_from": "the Materials Project"}], "energy_above_that_mixture_meV_per_atom": 104}, "structure": {"cell": {"a": 5.634, "b": 3.225, "c": 7.712, "beta": 90.73}, "sites": [["Cu", "1a", 0, 0, 0], ["Cl", "1c", 0, 0, 0.5], ["Cl", "2m", 0.2897, 0, 0.3077], ["Cl", "2n", 0.2255, 0.5, 0.8849]], "relaxed_in": "r²SCAN+rVV10", "before_relaxation": {"source": "a calculated one from the Alexandria database", "space_group": "P1", "cell": {"a": 3.269, "b": 6.365, "c": 8.58, "alpha": 78.36, "beta": 89.99, "gamma": 89.07}, "sites": [["Cu", "1a", 0, 0, 0], ["Cl", "1a", 0.4929, 0.2156, 0.8773], ["Cl", "1a", 0.5064, 0.7791, 0.1163], ["Cl", "1a", 0.9849, 0.2403, 0.2671], ["Cl", "1a", 0.992, 0.9945, 0.4939], ["Cl", "1a", 0.9996, 0.7509, 0.7184]]}}, "notes_on_the_results": {"notes": ["DFT reaches this structure both by itself and after a learned potential has taken the relaxation's first steps. No distortion of lower symmetry was looked for, except any that an order of spins or orbitals brings, so the crystal may be unstable against one.", "The crystal's relaxation began in space group P1 with 6 atoms in the primitive cell, and ended within 0.03 Å of the higher symmetry of space group P2/m.", "Through its 6 Cl, Cu shares edges with 2 Cu.", "The strongest bonds, judged by their lengths, form layers, and the shortest contact between those is Cl–Cl at 3.52 Å.", "The magnetic order is undecided, since the lowest states are too close to rank with confidence."]}, "run_times": {"relaxation_and_ground_state": ["The learned potential PET-MAD, first guess at the structure, which DFT may not use (6 atoms): 15 s on 4 vCPUs (Intel Xeon).", "r²SCAN+rVV10 single point, 3 runs (6 atoms): from 13 s (180 k-points, light settings) to 25 s (60 k-points, spin-polarised) on 4 vCPUs (Intel Xeon), summing to 60 s.", "r²SCAN+rVV10 single point, 22 runs (spin-polarised, light settings): from 7 s (6 atoms, 180 k-points) to 26 s (24 atoms, 50 k-points) on 16 vCPUs, summing to 4.8 min.", "r²SCAN+rVV10 relaxation, 8 runs: from 10 s (6 atoms, 112 k-points, spin-polarised, 2 steps) to 98 s (6 atoms, 660 k-points, spin-polarised, 7 steps) on 16 vCPUs (Intel Xeon), summing to 7.2 min.", "r²SCAN+rVV10 single point with band energies (6 atoms, 660 k-points, bands at 734 k-points, spin-polarised): 24 s on 16 vCPUs (Intel Xeon).", "Together these used 3.4 vCPU-hours."]}}